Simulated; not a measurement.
{"material": "Pb(001) on B-ended TaB₂(0001) (aluminium diboride structure)", "family": "metal films on borides", "design": {"metal": "Pb(001)", "substrate": "TaB2(0001):B"}, "interface": "Pb(001) on B-ended TaB₂(0001) (aluminium diboride structure)", "metal_structure": "fcc", "model": "A clean film on a clean face, at 0 K. It is strained to a common cell with at least six of its atoms to a layer, and never to a smaller one or a multiple of that, even where the two lattices match, so it usually meets the face at many different sites. The work of adhesion is the work to part them, or twice the metal's surface energy if that is less. The contact angle follows from it by the Young–Dupré equation.", "method": "r²SCAN+rVV10 with PAW at 450 eV, in the DFT code. The learned potential PET-MAD searched for the face's reconstruction and the film's placing, and DFT relaxed the lowest that it found, with the ceramic's lower half held and the film's outer layers rigid. There is no dipole correction. Each material's crystal and surface energy, and an insulator's band edges, were calculated once beforehand, and aren't among this design's timed runs.", "check_against_measurements": {"summary": "The work of adhesion was compared with published wetting, mostly read at second hand (Samsonov 1973, Passerone 2006 and 2007, and others). Nearly all is of liquid drops, whose works were divided by 0.78, the median ratio of the liquids' measured tensions to the calculated surface energies. On 18 pairs, changes were 1.21 J/m² off, against 1.36 for predicting none. All 18 were calculated to wet fully, though 13 were measured at over 90°, perhaps on oxidised faces. Each value is then twice the metal's surface energy, whatever the substrate. With one disputed pair, Cu on TiB₂, the method is no better than predicting no change. The height is unchecked. Those pairs are all on TiB₂, ZrB₂ and HfB₂, so the other borides are unchecked, as are films of Sb, Bi and compounds.", "properties": {"work of adhesion": {"bar": "missed, with an error in a change of 1.21 J/m² where at most 0.45 was allowed, and 55% of signs right where 80% were needed", "least_change_taken_as_resolved": "1.3 J/m²"}}}, "work_of_adhesion_J_per_m2": 0.93, "work_to_part_J_per_m2": 1.36, "work_to_part_before_sides_relax_J_per_m2": 1.47, "work_to_part_by_PET_MAD_J_per_m2": 0.74, "given_back_as_sides_relax_J_per_m2": {"film": 0.09, "ceramic": 0.01}, "contact_angle_degrees": 0, "metal_surface_energy_J_per_m2": 0.47, "ceramic_surface_energy_mean_of_both_faces_J_per_m2": 2.98, "first_layer_above_highest_ceramic_atom_angstrom": 2.5, "first_layer_to_nearest_ceramic_atom": {"Pb–B": {"least_angstrom": 2.58, "mean_angstrom": 2.65, "film_atoms": 8, "film_atoms_near_the_least": 8, "near_means_within_angstrom": 0.35}, "Pb–Ta": {"least_angstrom": 3.89, "mean_angstrom": 4.36, "film_atoms": 8, "film_atoms_near_the_least": 1, "near_means_within_angstrom": 0.35}}, "in_the_top_angstrom_of_a_cell_of_the_bare_face": "2 B", "area_angstrom2": 99.0, "film_principal_strains": [0.0521, -0.0416], "angle_as_laid_between_film_shortest_in_plane_bond_and_face_shortest_repeat_degrees": 5.2, "k_mesh": [3, 2, 1], "structure_relaxed_by_PET_MAD": {"cell_angstrom": [[-1.543, 8.018, 0.0], [-12.345, 0.0, 0.0], [0.0, 0.0, 29.318]], "elements": ["B", "B", "B", "B", "B", "B", "B", "B", "B", "B", "B", "B", "B", "B", "B", "B", "B", "B", "B", "B", "B", "B", "B", "B", "Ta", "Ta", "Ta", "Ta", "Ta", "Ta", "Ta", "Ta", "Ta", "Ta", "Ta", "Ta", "B", "B", "B", "B", "B", "B", "B", "B", "B", "B", "B", "B", "B", "B", "B", "B", "B", "B", "B", "B", "B", "B", "B", "B", "Ta", "Ta", "Ta", "Ta", "Ta", "Ta", "Ta", "Ta", "Ta", "Ta", "Ta", "Ta", "B", "B", "B", "B", "B", "B", "B", "B", "B", "B", "B", "B", "B", "B", "B", "B", "B", "B", "B", "B", "B", "B", "B", "B", "Ta", "Ta", "Ta", "Ta", "Ta", "Ta", "Ta", "Ta", "Ta", "Ta", "Ta", "Ta", "Pb", "Pb", "Pb", "Pb", "Pb", "Pb", "Pb", "Pb", "Pb", "Pb", "Pb", "Pb", "Pb", "Pb", "Pb", "Pb", "Pb", "Pb", "Pb", "Pb", "Pb", "Pb", "Pb", "Pb", "Pb", "Pb", "Pb", "Pb", "Pb", "Pb", "Pb", "Pb"], "positions_angstrom": [[-12.343, 3.558, 13.651], [-10.805, 0.885, 13.663], [-9.266, 3.559, 13.676], [-10.805, 6.234, 13.66], [-7.716, 0.888, 13.667], [-6.164, 3.562, 13.678], [-7.71, 6.237, 13.673], [-4.622, 0.886, 13.669], [-3.089, 3.566, 13.676], [-4.626, 6.234, 13.674], [-1.548, 0.901, 13.659], [-1.543, 6.244, 13.658], [-10.801, 4.447, 13.659], [-9.253, 1.77, 13.657], [-7.717, 4.455, 13.675], [-9.255, 7.123, 13.674], [-6.178, 1.785, 13.668], [-4.634, 4.452, 13.673], [-6.179, 7.127, 13.678], [-3.085, 1.784, 13.669], [-1.539, 4.456, 13.66], [-3.078, 7.131, 13.677], [-12.34, 1.787, 13.664], [-12.346, 7.135, 13.65], [-12.347, 5.345, 11.969], [-10.8, 2.669, 11.986], [-9.257, 5.35, 12.004], [-9.257, -0.002, 11.995], [-7.717, 2.683, 12.007], [-6.175, 5.346, 12.002], [-6.176, 0.008, 12.003], [-4.63, 2.665, 12.002], [-3.092, 5.34, 12.003], [-3.088, -0.01, 12.007], [-1.548, 2.675, 11.996], [-0.006, 0.004, 11.987], [-12.347, 3.563, 10.327], [-10.802, 0.892, 10.33], [-9.257, 3.565, 10.335], [-10.8, 6.238, 10.33], [-7.715, 0.893, 10.335], [-6.173, 3.564, 10.336], [-7.716, 6.237, 10.335], [-4.63, 0.891, 10.337], [-3.089, 3.565, 10.336], [-4.631, 6.237, 10.338], [-1.547, 0.892, 10.334], [-1.548, 6.237, 10.33], [-10.799, 4.455, 10.329], [-9.256, 1.782, 10.334], [-7.716, 4.455, 10.337], [-9.258, 7.128, 10.336], [-6.174, 1.782, 10.337], [-4.631, 4.455, 10.334], [-6.174, 7.128, 10.336], [-3.088, 1.781, 10.335], [-1.547, 4.454, 10.329], [-3.09, 7.127, 10.334], [-12.347, 1.782, 10.329], [-12.345, 7.13, 10.327], [-12.345, 5.346, 8.665], [-10.802, 2.673, 8.665], [-9.259, 5.346, 8.665], [-9.259, 0.0, 8.665], [-7.716, 2.673, 8.665], [-6.172, 5.346, 8.665], [-6.172, 0.0, 8.665], [-4.629, 2.673, 8.665], [-3.086, 5.346, 8.665], [-3.086, 0.0, 8.665], [-1.543, 2.673, 8.665], [0.0, 0.0, 8.665], [-12.346, 3.563, 7.003], [-10.803, 0.89, 7.003], [-9.26, 3.563, 7.003], [-10.803, 6.236, 7.003], [-7.717, 0.89, 7.003], [-6.174, 3.563, 7.003], [-7.717, 6.236, 7.003], [-4.63, 0.89, 7.003], [-3.087, 3.563, 7.003], [-4.63, 6.236, 7.003], [-1.544, 0.89, 7.003], [-1.544, 6.236, 7.003], [-10.801, 4.455, 7.002], [-9.258, 1.782, 7.002], [-7.715, 4.455, 7.002], [-9.258, 7.128, 7.002], [-6.172, 1.782, 7.002], [-4.629, 4.455, 7.002], [-6.172, 7.128, 7.002], [-3.086, 1.782, 7.002], [-1.542, 4.455, 7.002], [-3.086, 7.128, 7.002], [-12.344, 1.782, 7.002], [-12.344, 7.128, 7.002], [-12.345, 5.345, 5.5], [-10.802, 2.673, 5.5], [-9.259, 5.345, 5.5], [-10.802, 8.018, 5.5], [-7.716, 2.673, 5.5], [-6.173, 5.345, 5.5], [-7.716, 8.018, 5.5], [-4.63, 2.673, 5.5], [-3.086, 5.345, 5.5], [-4.63, 8.018, 5.5], [-1.543, 2.673, 5.5], [-1.543, 8.018, 5.5], [-14.569, 8.445, 16.043], [-12.356, 5.359, 15.76], [-11.681, 10.287, 16.031], [-19.298, 9.372, 16.131], [-17.188, 6.295, 16.192], [-16.698, 11.352, 16.206], [-21.888, 7.377, 16.203], [-21.409, 12.44, 16.2], [-14.189, 10.881, 18.701], [-12.06, 7.84, 18.698], [-9.978, 4.886, 18.706], [-19.0, 11.838, 18.766], [-16.842, 8.806, 18.715], [-14.732, 5.817, 18.702], [-21.762, 9.921, 18.715], [-19.604, 6.895, 18.77], [-14.472, 8.386, 21.341], [-12.351, 5.379, 21.341], [-11.772, 10.39, 21.341], [-19.295, 9.388, 21.341], [-17.173, 6.381, 21.341], [-16.594, 11.392, 21.341], [-21.995, 7.383, 21.341], [-21.416, 12.395, 21.341], [-14.183, 10.891, 23.818], [-12.061, 7.884, 23.818], [-9.94, 4.878, 23.818], [-19.005, 11.894, 23.818], [-16.884, 8.887, 23.818], [-14.762, 5.88, 23.818], [-21.706, 9.889, 23.818], [-19.584, 6.882, 23.818]]}, "structure_relaxed_by_DFT": {"cell_angstrom": [[-1.543, 8.018, 0.0], [-12.345, 0.0, 0.0], [0.0, 0.0, 29.318]], "elements": ["B", "B", "B", "B", "B", "B", "B", "B", "B", "B", "B", "B", "B", "B", "B", "B", "B", "B", "B", "B", "B", "B", "B", "B", "Ta", "Ta", "Ta", "Ta", "Ta", "Ta", "Ta", "Ta", "Ta", "Ta", "Ta", "Ta", "B", "B", "B", "B", "B", "B", "B", "B", "B", "B", "B", "B", "B", "B", "B", "B", "B", "B", "B", "B", "B", "B", "B", "B", "Ta", "Ta", "Ta", "Ta", "Ta", "Ta", "Ta", "Ta", "Ta", "Ta", "Ta", "Ta", "B", "B", "B", "B", "B", "B", "B", "B", "B", "B", "B", "B", "B", "B", "B", "B", "B", "B", "B", "B", "B", "B", "B", "B", "Ta", "Ta", "Ta", "Ta", "Ta", "Ta", "Ta", "Ta", "Ta", "Ta", "Ta", "Ta", "Pb", "Pb", "Pb", "Pb", "Pb", "Pb", "Pb", "Pb", "Pb", "Pb", "Pb", "Pb", "Pb", "Pb", "Pb", "Pb", "Pb", "Pb", "Pb", "Pb", "Pb", "Pb", "Pb", "Pb", "Pb", "Pb", "Pb", "Pb", "Pb", "Pb", "Pb", "Pb"], "positions_angstrom": [[-12.345, 3.561, 13.607], [-10.807, 0.888, 13.61], [-9.268, 3.568, 13.608], [-10.81, 6.236, 13.603], [-7.72, 0.897, 13.602], [-6.167, 3.562, 13.623], [-7.715, 6.241, 13.613], [-4.622, 0.884, 13.624], [-3.087, 3.561, 13.625], [-4.626, 6.23, 13.626], [-1.545, 0.891, 13.615], [-1.544, 6.236, 13.614], [-10.801, 4.456, 13.614], [-9.258, 1.782, 13.615], [-7.719, 4.461, 13.626], [-9.258, 7.131, 13.625], [-6.179, 1.79, 13.624], [-4.63, 4.451, 13.613], [-6.178, 7.13, 13.623], [-3.082, 1.776, 13.603], [-1.535, 4.456, 13.603], [-3.077, 7.124, 13.608], [-12.34, 1.785, 13.61], [-12.345, 7.131, 13.606], [-12.345, 5.346, 11.937], [-10.801, 2.674, 11.957], [-9.258, 5.351, 11.964], [-9.258, 0.004, 11.962], [-7.716, 2.68, 11.97], [-6.172, 5.346, 11.977], [-6.173, 0.006, 11.974], [-4.629, 2.668, 11.974], [-3.087, 5.34, 11.963], [-3.086, -0.007, 11.97], [-1.544, 2.67, 11.962], [-0.001, -0.0, 11.957], [-12.347, 3.562, 10.318], [-10.802, 0.891, 10.319], [-9.259, 3.564, 10.322], [-10.801, 6.237, 10.318], [-7.716, 0.893, 10.323], [-6.173, 3.565, 10.328], [-7.715, 6.238, 10.326], [-4.63, 0.889, 10.328], [-3.088, 3.56, 10.324], [-4.631, 6.233, 10.327], [-1.546, 0.889, 10.324], [-1.546, 6.236, 10.32], [-10.798, 4.455, 10.32], [-9.256, 1.784, 10.324], [-7.714, 4.458, 10.327], [-9.256, 7.131, 10.324], [-6.172, 1.784, 10.328], [-4.63, 4.453, 10.326], [-6.172, 7.127, 10.328], [-3.086, 1.78, 10.323], [-1.544, 4.454, 10.318], [-3.086, 7.127, 10.322], [-12.344, 1.782, 10.319], [-12.343, 7.13, 10.318], [-12.345, 5.346, 8.665], [-10.802, 2.673, 8.665], [-9.259, 5.346, 8.665], [-9.259, 0.0, 8.665], [-7.716, 2.673, 8.665], [-6.172, 5.346, 8.665], [-6.172, 0.0, 8.665], [-4.629, 2.673, 8.665], [-3.086, 5.346, 8.665], [-3.086, 0.0, 8.665], [-1.543, 2.673, 8.665], [0.0, 0.0, 8.665], [-12.346, 3.563, 7.003], [-10.803, 0.89, 7.003], [-9.26, 3.563, 7.003], [-10.803, 6.236, 7.003], [-7.717, 0.89, 7.003], [-6.174, 3.563, 7.003], [-7.717, 6.236, 7.003], [-4.63, 0.89, 7.003], [-3.087, 3.563, 7.003], [-4.63, 6.236, 7.003], [-1.544, 0.89, 7.003], [-1.544, 6.236, 7.003], [-10.801, 4.455, 7.002], [-9.258, 1.782, 7.002], [-7.715, 4.455, 7.002], [-9.258, 7.128, 7.002], [-6.172, 1.782, 7.002], [-4.629, 4.455, 7.002], [-6.172, 7.128, 7.002], [-3.086, 1.782, 7.002], [-1.542, 4.455, 7.002], [-3.086, 7.128, 7.002], [-12.344, 1.782, 7.002], [-12.344, 7.128, 7.002], [-12.345, 5.345, 5.5], [-10.802, 2.673, 5.5], [-9.259, 5.345, 5.5], [-10.802, 8.018, 5.5], [-7.716, 2.673, 5.5], [-6.173, 5.345, 5.5], [-7.716, 8.018, 5.5], [-4.63, 2.673, 5.5], [-3.086, 5.345, 5.5], [-4.63, 8.018, 5.5], [-1.543, 2.673, 5.5], [-1.543, 8.018, 5.5], [-14.645, 8.575, 16.119], [-12.351, 5.36, 15.829], [-11.6, 10.165, 16.113], [-19.298, 9.374, 16.159], [-17.194, 6.322, 16.198], [-16.705, 11.385, 16.21], [-21.887, 7.355, 16.208], [-21.398, 12.423, 16.197], [-14.156, 10.904, 18.601], [-12.092, 7.846, 18.599], [-9.987, 4.884, 18.554], [-18.997, 11.873, 18.706], [-16.9, 8.872, 18.631], [-14.716, 5.847, 18.554], [-21.696, 9.883, 18.624], [-19.594, 6.882, 18.701], [-14.474, 8.372, 21.142], [-12.352, 5.365, 21.142], [-11.774, 10.376, 21.142], [-19.296, 9.374, 21.142], [-17.175, 6.367, 21.142], [-16.596, 11.379, 21.142], [-21.997, 7.37, 21.142], [-21.418, 12.381, 21.142], [-14.185, 10.878, 23.619], [-12.063, 7.871, 23.619], [-9.941, 4.864, 23.619], [-19.007, 11.88, 23.619], [-16.885, 8.873, 23.619], [-14.764, 5.866, 23.619], [-21.708, 9.875, 23.619], [-19.586, 6.868, 23.619]]}, "work_of_adhesion_is_capped": "The calculated work to part is larger than the metal's own work of cohesion, so the work of adhesion is the latter. The work to part is the interface's, and a margin of under about 0.1 J/m² doesn't settle which would break first.", "run_times": ["search of a film's placings with PET-MAD (140 atoms): 56 s on 16 vCPUs (AMD EPYC).", "r²SCAN+rVV10 relaxation of a slab, 5 runs (32 to 140 atoms): 23 to 224 s each on 16 vCPUs (AMD EPYC, Intel Xeon)."]}